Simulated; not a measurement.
{"material": "amorphous Ta₀.₈Sn₀.₂O₂.₄ on monolayer WSe₂", "family": "amorphous insulators on monolayer channels", "design": {"channel": "WSe2", "host": "Ta", "guest": "Sn", "share": 0.2, "nitrogen": 0}, "what": "band alignment of amorphous Ta₀.₈Sn₀.₂O₂.₄ and monolayer WSe₂, as the mean of 16 stacks", "method": "A stack is periodic, with one perfect trigonal prismatic sheet of 12 formula units between the two faces of a film of the insulator. The film was melted and quenched alone by the learned potential PET-MAD, with every mass set to 25 u, and four hydrogens on each face, which extra anions balance (two H₂O in an oxide). Restraints kept it within 21 Å, the anions apart, and each hydrogen on an anion near its face. That potential, with D3's dispersion, laid the sheet on the film and set the stack's height. Then r²SCAN+rVV10 relaxed its atoms for up to about eight steps at Γ, and r²SCAN at one other k-point lined up the sheet and the film's middle by the potentials at their atoms. The insulator's edges are medians over 6 cells of the glass alone, which PET-MAD quenched and r²SCAN relaxed. They are from PBE0 with 1/ε∞ of exact exchange, in one snapshot of PET-MAD's zero-point and 300 K vibrations. The sheet is cut from the 2H crystal, as r²SCAN+rVV10 relaxes that. Its edges are the free sheet's in HSE06, each moved as spin–orbit coupling moves r²SCAN's. The code is our DFT code, but for the crystal, the spin–orbit shifts and the glass's ε∞, which are VASP's. The optical permittivity is from r²SCAN in VASP.", "check_against_measurements": {"summary": "This method failed its check, against 20 barriers for holes by photoemission on MoS₂ and WS₂ of one or more layers. A change of insulator was 1.31 eV off (root mean square), where 0.5 was allowed and predicting no change gives 1.28. The values were 1.0 eV off, and the worst, one each of TiO₂ and ZnO, 2.5 eV. Three changes of channel on silica were 0.95 eV off, against 0.57. Six conduction edges by internal photoemission were from 0.4 eV too low to 1.4 eV too high. These figures are from before hydrogen was tethered to the anions in the melt. The channel's gap, which the barrier for electrons subtracts, is unchecked, as are the density, the permittivity and the bonds.", "properties": {}}, "caveats": ["The barriers rest on the dipoles of the film's faces, which the potential and the assumed amount of hydrogen set, and the standard errors leave that out. The potential feels no long-range field, and nothing keeps a film unpolarised. So a stack's barriers are for the film's middle, between faces whose own can differ by 2 eV. An insulator that is grown on a sheet may meet it quite differently, and its screening of the sheet's gap isn't included.", "A stack has a gap if r²SCAN gives it over 0.3 eV at its one k-point. The others are averaged in, and the mean is unsound if they are the majority.", "By our own rule, a cell is partly crystallised if its cations' strongest Bragg peak is over half a perfect crystal's. Glassy ones have 0.15 to 0.4 of it, and some lie between.", "The hybrid's gaps of these glasses can miss those of real films by about 2 eV either way. Silica's is 9.9 eV against a measured 8.9 (Afanas'ev and Stesmans, 2000).", "The quick quench leaves defects in some films, such as molecules of water, or silicon with under four anions."], "percent_of_stacks_with_a_gap": 93.75, "channel_gap_ev": 1.763, "values": {"electron_barrier_ev": 0.454, "hole_barrier_ev": 3.307, "insulator_gap_ev": 5.524, "density_g_cm3": 6.67, "optical_permittivity": 3.86}, "standard_errors_of_sampling": {"electron_barrier_ev": 0.21, "hole_barrier_ev": 0.21, "insulator_gap_ev": 0.134, "density_g_cm3": 0.162, "optical_permittivity": 0.096}, "standard_deviation_between_stacks_ev": 0.785, "with_the_glass_edges_from": {"r2scan": {"electron_barrier_ev": -0.263, "hole_barrier_ev": 2.321}, "hse06": {"electron_barrier_ev": 0.108, "hole_barrier_ev": 3.024}, "dielectric_dependent_pbe0_at_rest": {"electron_barrier_ev": 0.495, "hole_barrier_ev": 3.501}}, "partly_crystallised_but_counted_with_the_rest": {"stacks": "0 of 16", "cells_of_the_glass": "0 of 6"}, "estimate_for_four_sheets": {"how": "No such stack was calculated. Four free sheets' edges are placed by the potentials at their outermost sheet's atoms, in the monolayer's line-up. They are from a 6×6 k-mesh, which can widen the gap by about 0.1 eV.", "electron_barrier_ev": 0.57, "hole_barrier_ev": 3.364, "channel_gap_ev": 1.59}, "definitions": "The barrier for holes is the channel's valence edge less the insulator's, and that for electrons is the insulator's conduction edge less the channel's. By our own rule, the glass's valence edge passes over one filled level for every 20 anions, which in oxides usually puts it 0.2 to 0.7 eV under the highest, and with nitrogen can put it further. Its conduction edge passes over up to as many empty levels that are spread over fewer than ten atoms.", "run_times": ["r²SCAN and HSE06 on the channel in our DFT code, 2 runs (3 to 12 atoms): 24 to 45 s each on 16 vCPUs (AMD EPYC, Intel Xeon).", "melt, quench and vibrations of the glass with PET-MAD, 6 runs (102 atoms): 1,442 to 3,278 s each on 4 vCPUs (AMD EPYC, Intel Xeon).", "r²SCAN relaxation of the glass in our DFT code, 6 runs (102 atoms): 139 to 567 s each on 16 vCPUs (AMD EPYC).", "levels of the glass in our DFT code, once with HSE06 and twice with dielectric-dependent PBE0, 6 runs (102 atoms): 255 to 603 s each on 16 vCPUs (AMD EPYC).", "melt and quench of the film with PET-MAD, 16 runs (131 atoms): 1,231 to 3,398 s each on 4 vCPUs (AMD EPYC, Intel Xeon).", "relaxation of the sheet on the film with PET-MAD and D3, 16 runs (167 atoms): 422 to 732 s each on 4 vCPUs (AMD EPYC).", "r²SCAN+rVV10 relaxation of the stack in our DFT code, 16 runs (167 atoms): 86 to 180 s each on 16 vCPUs (AMD EPYC, Intel Xeon)."]}